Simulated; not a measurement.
{"subject": "A step of wet etching: the Si–Si bond of SiH₂(SiH₃)–SiH₃, attacked in water by HF₂⁻, with 3 further water molecules", "context": "The cluster is a free molecule that stands for one site of silicon, with no lattice to hold it. The etchant is met in buffered and dilute HF. Clusters and etchants are crossed systematically, so this needn't be a workable etch, and one step's rate isn't a film's etch rate.", "cluster_smiles": "[SiH3][SiH2:1][SiH3:2]", "etchant_smiles": "[F-:3].F", "numbered_atoms": "1 is the centre, 2 leaves it, and 3 or an atom like it attacks. Protons on N, O, S and halogens are free to move, so the names are of the starting forms.", "total_charge": -1, "method": {"search": "A learned potential (OrbMol-v2), with a correction for the solvent that we fitted to DFT, searched at random for the complexes, intermediates and saddles, with protons passing directly or by way of the other molecules. It kept only paths on which the named etchant breaks the named bond, though a water may bind the centre too, and which leave the cluster's other bonds whole. So an attack by another of the molecules, on another bond or on a capping group may be faster. Most of that search ran on a quicker network that we taught to copy the potential, which then refined the lowest. All structures are closed shells, so no path by way of radicals, or of the solid's own electrons and holes, was searched.", "structures_and_vibrations": "B3LYP-D4 in PySCF, in a C-PCM continuum of water with SMD's radii (but at least 2 Å for metals), then converged the lowest candidates, followed each saddle downhill to both its ends by relaxations in short steps, and gave the vibrations, by differences of its forces. Its basis is def2-SVP on H to F, and def2-TZVP on heavier atoms without the main groups' f functions, with diffuse functions on N, chalcogens and halogens. Every structure, vibration and energy here is from DFT or beyond. ", "energies": "Final energies are single points by PySCF, in the def2-TZVPD basis with density fitting, in SMD's continuum of water at 25 °C, with SMD18's radii for Br and I and at least 2 Å for each metal. Elements past Kr have def2's scalar-relativistic core potentials, and there is no other relativity, no spin–orbit coupling and no counterpoise correction. The second continuum is C-PCM, with 1.2 times the van der Waals radii (1.32 Å for H, and at least 2.4 Å for metals) and no surface tensions. The values in a vacuum are on the same structures. There most ions with two or more negative charges don't bind their last electrons, which only the basis holds in. CCSD(T) is a composite estimate of its basis limit in a vacuum, with ωB97M-V's solvation energy added: Hartree–Fock in quadruple zeta, MP2's correlation extrapolated from triple and quadruple zeta (both by PySCF), and Psi4's DLPNO-CCSD(T) less its local MP2 in triple zeta, with its normal cut-offs, but for a tight one on pairs and looser ones on triples. The bases are jun-cc-pV(n+d)Z for H, B to F and Al to Cl, cc-pwCVnZ for the d block, and aug-cc-pwCVnZ less its highest diffuse shell for the heavier p block, with core potentials from Cu on. The d block's outer cores and the heavier p block's d shells are correlated, and other cores are frozen. On 14 small reactions of ours, the local approximation was 0.014 eV (0.6% of their mean size) from canonical CCSD(T) on average, and at most 0.04 eV (3%), and bound every complex a little too weakly.", "charges_and_bond_orders": "Charges, Wiberg's bond orders (both in intrinsic atomic orbitals) and frontier levels are ωB97M-V's in SMD. Atoms are numbered by their lines in that point's own structure, and angles are in degrees.", "free_energies": "A free energy adds to each method's energy the zero-point and thermal terms of a rigid rotor and harmonic oscillator, with Grimme's free-rotor entropy for soft modes, at 1 mol/L. Each state is the lowest arrangement that was found for it, with no symmetry number or entropy of conformers, so values are for one bond. Changes of conformer and of hydrogen bonds, the moves of protons away from an intermediate's centre or within the reactants' and products' complexes, and a metal's uptake of water are all taken to be fast.", "barriers_and_rates": "The barrier is the largest rise in free energy along the path, from the separate reactants, their complex, or any intermediate that is reached before that rise's top. B3LYP-D4, with estimated thermal terms, judges which minima off the path are so reached. But where such a minimum seemed deep enough to raise the barrier, and its way in lay within about 30 kJ/mol of that top, ωB97M-V at 25 °C settles it for all methods. Every method's barrier is along the path that is lowest by ωB97M-V, which needn't be its own lowest. Rates are Eyring's, with no tunnelling or recrossing. The continuum is that of pure water at 25 °C at every temperature, which is a rough stand-in for a hot or concentrated bath, and its own entropy is counted in the energy. Bringing molecules together costs a gas's entropy here, so a barrier from the separate reactants probably grows too fast with temperature, by roughly 15 kJ/mol in 100 K, and these rates give no reliable activation energy."}, "known_errors": "These calculations missed their check against measurements, in every method. On 31 measured rates of molecules in water, ωB97M-V's barriers are 13 kJ/mol (17%) off on average, which is over a hundredfold in rate. It orders 49 of 53 clearly different pairs of molecules' rates rightly, but its differences are about as far off as the measured ones are large. Against 19 etch rates of Si, Ge and their compounds, each taken as one site's barrier, it's 27 kJ/mol (30%) off, and orders only 16 of 21 clear pairs rightly, so it doesn't predict selectivities. Its 22 activation energies are 30 kJ/mol (51%) too low on average. No molecule tested an oxidation, fluoride's attack on Si, or any bond of Si or Ge but Si–O, and nothing tested HfO₂, ZrO₂, a low-k film or any III–V compound but AlN. For Si–Si and Si–H bonds, ωB97M-V's barriers are 4 kJ/mol (5%) off on average against five etch rates of silicon, in baths with no oxidant. In our own tests, three new searches in place of the one, with an earlier and less thorough way of following them up, moved 102 barriers by 4 kJ/mol (6%) on average, 13 of them by over 10, and by at most 26. Converging and vibrating the structures again in a triple-zeta basis on every atom moved 21 smaller cases' barriers by 1.2 kJ/mol (1.4%) on average, and by at most 4. The forces leave out the grid's response. Adding it, on a finer grid, moved 34 structures' free energies by 0.3 kJ/mol on average (0.4% of a typical barrier), and by at most 3.", "separate_reactants": {"about": "The zero of every level is the cluster alone at 1 mol/L, and the etchant together with its waters at 1 mol/L, each in the continuum. The etchant's waters are arranged as in a further search, for forms with fewer hydrogen bonds, whose softer vibrations lower the free energy. ", "cluster": {"centre": "Si2", "centre's_charge": 0.2, "centre's_neighbours": [{"atoms": "Si2–Si3", "group": "SiH₃, which leaves", "length_ang": 2.348, "bond_order": 1.01, "charge": 0.4}, {"atoms": "Si2–Si1", "group": "SiH₃", "length_ang": 2.347, "bond_order": 1.01, "charge": 0.4, "angle_from_the_leaving_atom": 111}, {"atoms": "Si2–H7", "group": "H", "length_ang": 1.489, "bond_order": 0.96, "charge": -0.11, "angle_from_the_leaving_atom": 110}, {"atoms": "Si2–H8", "group": "H", "length_ang": 1.489, "bond_order": 0.96, "charge": -0.11, "angle_from_the_leaving_atom": 110}], "highest_filled_eV": -9.796, "lowest_empty_eV": 1.121}, "etchant_with_its_waters": {"molecules": "HF₂⁻ + 3 H₂O", "highest_filled_eV": -11.33, "imaginary_modes_counted_as_real_per_cm": ["52i"]}}, "mechanism": "associative: the centre takes a new group, and the bond breaks afterwards", "lowest_path_found": [{"point": "the reactants' complex", "molecules": "Si₃H₈ + HF₂⁻ + 3 H₂O", "free_energy_at_25_C_kJ_per_mol": {"ωB97M-V": 39.4, "PBE0-D3(BJ)": 37.3, "r²SCAN-D4": 35.4, "LC-ωPBE-D3(BJ)": 39.9, "CCSD(T)": 45.1, "ωB97M-V in C-PCM": 39.6}, "energy_without_thermal_terms_by_ωB97M-V_kJ_per_mol": -22.4, "centre": "Si2", "centre's_charge": 0.19, "centre's_neighbours": [{"atoms": "Si2–Si3", "group": "SiH₃, which leaves", "length_ang": 2.347, "bond_order": 1.01, "charge": 0.39}, {"atoms": "Si2–Si1", "group": "SiH₃", "length_ang": 2.347, "bond_order": 1.01, "charge": 0.4, "angle_from_the_leaving_atom": 110}, {"atoms": "Si2–H12", "group": "H", "length_ang": 1.49, "bond_order": 0.96, "charge": -0.11, "angle_from_the_leaving_atom": 109}, {"atoms": "Si2–H13", "group": "H", "length_ang": 1.484, "bond_order": 0.96, "charge": -0.11, "angle_from_the_leaving_atom": 111}], "imaginary_modes_counted_as_real_per_cm": ["20i"]}, {"point": "saddle 1", "what": "Between the two ends of its descents, Si2–F5 forms, H18 moves from F5 to O7 and H21 moves from O7 to F4.", "unstable_mode_per_cm": "151i", "that_mode_mostly_changes": ["Si2–F5", "O7–H21", "F4–H21", "F5–H18"], "free_energy_at_25_C_kJ_per_mol": {"ωB97M-V": 81.2, "PBE0-D3(BJ)": 78.5, "r²SCAN-D4": 72.8, "LC-ωPBE-D3(BJ)": 87.1, "CCSD(T)": 97.0, "ωB97M-V in C-PCM": 79.1}, "energy_without_thermal_terms_by_ωB97M-V_kJ_per_mol": 12.9, "centre": "Si2", "centre's_charge": 0.4, "centre's_neighbours": [{"atoms": "Si2–Si3", "group": "SiH₃, which leaves", "length_ang": 2.341, "bond_order": 0.99, "charge": 0.36}, {"atoms": "Si2–Si1", "group": "SiH₃", "length_ang": 2.415, "bond_order": 0.89, "charge": 0.25, "angle_from_the_leaving_atom": 96}, {"atoms": "Si2–F5", "group": "F", "length_ang": 2.133, "bond_order": 0.17, "charge": -0.7, "hydrogen_bonds_accepted": 1, "angle_from_the_leaving_atom": 87}, {"atoms": "Si2–H12", "group": "H", "length_ang": 1.486, "bond_order": 0.93, "charge": -0.15, "angle_from_the_leaving_atom": 119}, {"atoms": "Si2–H13", "group": "H", "length_ang": 1.486, "bond_order": 0.93, "charge": -0.15, "angle_from_the_leaving_atom": 119}], "other_changing_bonds": [{"atoms": "F4–H21", "length_ang": 1.149, "bond_order": 0.4}, {"atoms": "F5–H18", "length_ang": 1.452, "bond_order": 0.19}, {"atoms": "O7–H18", "length_ang": 1.028, "bond_order": 0.65}, {"atoms": "O7–H21", "length_ang": 1.202, "bond_order": 0.43}]}, {"point": "intermediate 1", "what": "an adduct", "molecules": "Si₃H₈F⁻ + HF + 3 H₂O", "free_energy_at_25_C_kJ_per_mol": {"ωB97M-V": 73.1, "PBE0-D3(BJ)": 72.5, "r²SCAN-D4": 67.0, "LC-ωPBE-D3(BJ)": 82.3, "CCSD(T)": 87.3, "ωB97M-V in C-PCM": 68.9}, "energy_without_thermal_terms_by_ωB97M-V_kJ_per_mol": 5.6, "centre": "Si2", "centre's_charge": 0.48, "centre's_neighbours": [{"atoms": "Si2–Si3", "group": "SiH₃, which leaves", "length_ang": 2.344, "bond_order": 0.97, "charge": 0.33}, {"atoms": "Si2–Si1", "group": "SiH₃", "length_ang": 2.456, "bond_order": 0.84, "charge": 0.2, "angle_from_the_leaving_atom": 92}, {"atoms": "Si2–F5", "group": "F", "length_ang": 1.926, "bond_order": 0.26, "charge": -0.68, "hydrogen_bonds_accepted": 1, "angle_from_the_leaving_atom": 91}, {"atoms": "Si2–H12", "group": "H", "length_ang": 1.491, "bond_order": 0.91, "charge": -0.16, "angle_from_the_leaving_atom": 120}, {"atoms": "Si2–H13", "group": "H", "length_ang": 1.492, "bond_order": 0.91, "charge": -0.17, "angle_from_the_leaving_atom": 120}]}, {"point": "held point 1", "what": "No lower saddle was found for this part, in which Si2–Si3 breaks. In its place this is the structure relaxed with Si2–Si3 held apart, from which DFT falls to the bonded side when it's let go.", "force_left_on_that_bond_eV_per_ang": 0.11, "free_energy_at_25_C_kJ_per_mol": {"ωB97M-V": 114.3, "PBE0-D3(BJ)": 123.4, "r²SCAN-D4": 115.2, "LC-ωPBE-D3(BJ)": 137.8, "CCSD(T)": 128.5, "ωB97M-V in C-PCM": 109.0}, "energy_without_thermal_terms_by_ωB97M-V_kJ_per_mol": 54.9, "centre": "Si2", "centre's_charge": 0.9, "centre's_neighbours": [{"atoms": "Si2–Si3", "group": "SiH₃, which leaves", "length_ang": 4.216, "bond_order": 0, "charge": -0.29}, {"atoms": "Si2–Si1", "group": "SiH₃", "length_ang": 2.352, "bond_order": 0.98, "charge": 0.35, "angle_from_the_leaving_atom": 65}, {"atoms": "Si2–F4", "group": "F", "length_ang": 1.644, "bond_order": 0.6, "charge": -0.6, "hydrogen_bonds_accepted": 0, "angle_from_the_leaving_atom": 161}, {"atoms": "Si2–H12", "group": "H", "length_ang": 1.485, "bond_order": 0.92, "charge": -0.16, "angle_from_the_leaving_atom": 94}, {"atoms": "Si2–H13", "group": "H", "length_ang": 1.476, "bond_order": 0.92, "charge": -0.16, "angle_from_the_leaving_atom": 65}]}, {"point": "intermediate 2", "what": "an intermediate with the bond broken and a new group on the centre", "molecules": "Si₂H₅F + SiH₃⁻ + HF + 3 H₂O", "free_energy_at_25_C_kJ_per_mol": {"ωB97M-V": 107.7, "PBE0-D3(BJ)": 119.0, "r²SCAN-D4": 110.9, "LC-ωPBE-D3(BJ)": 132.2, "CCSD(T)": 124.6, "ωB97M-V in C-PCM": 101.2}, "energy_without_thermal_terms_by_ωB97M-V_kJ_per_mol": 46.1, "centre": "Si2", "centre's_charge": 0.89, "centre's_neighbours": [{"atoms": "Si2–Si3", "group": "SiH₃, which leaves", "length_ang": 3.997, "bond_order": 0, "charge": -0.28}, {"atoms": "Si2–Si1", "group": "SiH₃", "length_ang": 2.345, "bond_order": 0.98, "charge": 0.35, "angle_from_the_leaving_atom": 75}, {"atoms": "Si2–F4", "group": "F", "length_ang": 1.663, "bond_order": 0.55, "charge": -0.62, "hydrogen_bonds_accepted": 0, "angle_from_the_leaving_atom": 91}, {"atoms": "Si2–H12", "group": "H", "length_ang": 1.481, "bond_order": 0.92, "charge": -0.16, "angle_from_the_leaving_atom": 161}, {"atoms": "Si2–H13", "group": "H", "length_ang": 1.475, "bond_order": 0.92, "charge": -0.16, "angle_from_the_leaving_atom": 50}], "imaginary_modes_counted_as_real_per_cm": ["29i"]}, {"point": "saddle 2", "what": "Between the two ends of its descents, Si2–F5 forms and H17 moves from F5 to O7.", "unstable_mode_per_cm": "120i", "that_mode_mostly_changes": ["Si2–F5", "F5–H17", "O7–H17"], "free_energy_at_25_C_kJ_per_mol": {"ωB97M-V": 107.7, "PBE0-D3(BJ)": 118.0, "r²SCAN-D4": 109.4, "LC-ωPBE-D3(BJ)": 132.3, "CCSD(T)": 129.3, "ωB97M-V in C-PCM": 107.8}, "energy_without_thermal_terms_by_ωB97M-V_kJ_per_mol": 44.2, "note": "By ωB97M-V, with the thermal terms, it lies under a neighbouring minimum, and so is no barrier from that side.", "centre": "Si2", "centre's_charge": 0.91, "centre's_neighbours": [{"atoms": "Si2–Si3", "group": "SiH₃, which leaves", "length_ang": 4.274, "bond_order": 0, "charge": -0.28}, {"atoms": "Si2–Si1", "group": "SiH₃", "length_ang": 2.34, "bond_order": 0.98, "charge": 0.36, "angle_from_the_leaving_atom": 72}, {"atoms": "Si2–F4", "group": "F", "length_ang": 1.673, "bond_order": 0.54, "charge": -0.63, "hydrogen_bonds_accepted": 0, "angle_from_the_leaving_atom": 88}, {"atoms": "Si2–F5", "group": "F", "length_ang": 2.406, "bond_order": 0.14, "charge": -0.62, "hydrogen_bonds_accepted": 1, "angle_from_the_leaving_atom": 92}, {"atoms": "Si2–H12", "group": "H", "length_ang": 1.474, "bond_order": 0.92, "charge": -0.17, "angle_from_the_leaving_atom": 54}, {"atoms": "Si2–H13", "group": "H", "length_ang": 1.48, "bond_order": 0.92, "charge": -0.17, "angle_from_the_leaving_atom": 166}], "other_changing_bonds": [{"atoms": "F5–H17", "length_ang": 1.162, "bond_order": 0.39}, {"atoms": "O7–H17", "length_ang": 1.186, "bond_order": 0.44}]}, {"point": "intermediate 3", "what": "an intermediate with the bond broken and a new group on the centre", "molecules": "Si₂H₅F₂⁻ + SiH₃⁻ + H₃O⁺ + 2 H₂O", "free_energy_at_25_C_kJ_per_mol": {"ωB97M-V": 105.8, "PBE0-D3(BJ)": 115.0, "r²SCAN-D4": 106.9, "LC-ωPBE-D3(BJ)": 130.5, "CCSD(T)": 128.9, "ωB97M-V in C-PCM": 109.8}, "energy_without_thermal_terms_by_ωB97M-V_kJ_per_mol": 37.2, "centre": "Si2", "centre's_charge": 0.95, "centre's_neighbours": [{"atoms": "Si2–Si3", "group": "SiH₃, which leaves", "length_ang": 5.377, "bond_order": 0, "charge": -0.27}, {"atoms": "Si2–Si1", "group": "SiH₃", "length_ang": 2.351, "bond_order": 0.96, "charge": 0.32, "angle_from_the_leaving_atom": 53}, {"atoms": "Si2–F4", "group": "F", "length_ang": 1.74, "bond_order": 0.45, "charge": -0.68, "hydrogen_bonds_accepted": 0, "angle_from_the_leaving_atom": 97}, {"atoms": "Si2–F5", "group": "F", "length_ang": 1.92, "bond_order": 0.32, "charge": -0.64, "hydrogen_bonds_accepted": 1, "angle_from_the_leaving_atom": 84}, {"atoms": "Si2–H12", "group": "H", "length_ang": 1.486, "bond_order": 0.9, "charge": -0.2, "angle_from_the_leaving_atom": 68}, {"atoms": "Si2–H13", "group": "H", "length_ang": 1.485, "bond_order": 0.91, "charge": -0.19, "angle_from_the_leaving_atom": 168}], "imaginary_modes_counted_as_real_per_cm": ["7i"]}, {"point": "saddle 3", "what": "Between the two ends of its descents, H20 moves from O7 to O6 and H21 moves from O6 to Si3.", "unstable_mode_per_cm": "734i", "that_mode_mostly_changes": ["O7–H20", "O6–H20"], "free_energy_at_25_C_kJ_per_mol": {"ωB97M-V": 106.4, "PBE0-D3(BJ)": 112.6, "r²SCAN-D4": 100.8, "LC-ωPBE-D3(BJ)": 126.8, "CCSD(T)": 131.1, "ωB97M-V in C-PCM": 108.0}, "energy_without_thermal_terms_by_ωB97M-V_kJ_per_mol": 45.7, "centre": "Si2", "centre's_charge": 0.96, "centre's_neighbours": [{"atoms": "Si2–Si3", "group": "SiH₃, which leaves", "length_ang": 6.097, "bond_order": 0, "charge": -0.18}, {"atoms": "Si2–Si1", "group": "SiH₃", "length_ang": 2.356, "bond_order": 0.95, "charge": 0.3, "angle_from_the_leaving_atom": 35}, {"atoms": "Si2–F4", "group": "F", "length_ang": 1.852, "bond_order": 0.36, "charge": -0.65, "hydrogen_bonds_accepted": 1, "angle_from_the_leaving_atom": 71}, {"atoms": "Si2–F5", "group": "F", "length_ang": 1.764, "bond_order": 0.43, "charge": -0.69, "hydrogen_bonds_accepted": 0, "angle_from_the_leaving_atom": 111}, {"atoms": "Si2–H12", "group": "H", "length_ang": 1.487, "bond_order": 0.9, "charge": -0.2, "angle_from_the_leaving_atom": 143}, {"atoms": "Si2–H13", "group": "H", "length_ang": 1.488, "bond_order": 0.9, "charge": -0.2, "angle_from_the_leaving_atom": 91}], "other_changing_bonds": [{"atoms": "Si3–H21", "length_ang": 2.081, "bond_order": 0.33}, {"atoms": "O6–H20", "length_ang": 1.199, "bond_order": 0.43}, {"atoms": "O6–H21", "length_ang": 1.081, "bond_order": 0.57}, {"atoms": "O7–H20", "length_ang": 1.221, "bond_order": 0.41}]}, {"point": "the products' complex", "molecules": "Si₂H₅F₂⁻ + SiH₄ + 3 H₂O", "free_energy_at_25_C_kJ_per_mol": {"ωB97M-V": -56.5, "PBE0-D3(BJ)": -25.5, "r²SCAN-D4": -41.5, "LC-ωPBE-D3(BJ)": -36.1, "CCSD(T)": -42.1, "ωB97M-V in C-PCM": -54.5}, "energy_without_thermal_terms_by_ωB97M-V_kJ_per_mol": -121.7, "centre": "Si2", "centre's_charge": 0.95, "centre's_neighbours": [{"atoms": "Si2–Si3", "group": "SiH₄, which leaves", "length_ang": 4.285, "bond_order": 0, "charge": 0.57}, {"atoms": "Si2–Si1", "group": "SiH₃", "length_ang": 2.358, "bond_order": 0.95, "charge": 0.3}, {"atoms": "Si2–F4", "group": "F", "length_ang": 1.756, "bond_order": 0.43, "charge": -0.68, "hydrogen_bonds_accepted": 0}, {"atoms": "Si2–F5", "group": "F", "length_ang": 1.867, "bond_order": 0.35, "charge": -0.64, "hydrogen_bonds_accepted": 2}, {"atoms": "Si2–H12", "group": "H", "length_ang": 1.487, "bond_order": 0.91, "charge": -0.19}, {"atoms": "Si2–H13", "group": "H", "length_ang": 1.486, "bond_order": 0.9, "charge": -0.2}]}], "barrier": {"at_25_C_kJ_per_mol": {"ωB97M-V": 114.3, "PBE0-D3(BJ)": 123.4, "r²SCAN-D4": 115.2, "LC-ωPBE-D3(BJ)": 137.8, "CCSD(T)": 131.1, "ωB97M-V in C-PCM": 109.8}, "range_over_the_methods_kJ_per_mol": 28.0, "that_range_as_percent_of_ωB97M-V's_barrier": 25, "by_ωB97M-V_it_runs": "from the separate reactants to held point 1", "its_parts_by_ωB97M-V_kJ_per_mol": {"energy_in_a_vacuum": 18.2, "the_continuum": 36.8, "zero_point_energy": 2.0, "thermal_enthalpy": -3.4, "minus_T_times_entropy": 60.8}, "the_same_rise_by_the_structures'_B3LYP-D4_kJ_per_mol": 136.9}, "rates": [{"celsius": 25, "barrier_by_ωB97M-V_kJ_per_mol": 114.3, "log10_of_the_rate_per_second_with_1_mol_per_L_of_etchant": {"ωB97M-V": -7.2, "PBE0-D3(BJ)": -8.8, "r²SCAN-D4": -7.4, "LC-ωPBE-D3(BJ)": -11.3, "CCSD(T)": -10.2, "ωB97M-V in C-PCM": -6.5}, "log10_of_the_dilute_rate_constant_from_the_separate_reactants_by_ωB97M-V_L_per_mol_s": -7.2}, {"celsius": 80, "barrier_by_ωB97M-V_kJ_per_mol": 125.1, "log10_of_the_rate_per_second_with_1_mol_per_L_of_etchant": {"ωB97M-V": -5.6, "PBE0-D3(BJ)": -7.0, "r²SCAN-D4": -5.8, "LC-ωPBE-D3(BJ)": -9.1, "CCSD(T)": -8.3, "ωB97M-V in C-PCM": -5.0}}], "another_path": {"mechanism": "associative: the centre takes a new group, and the bond breaks afterwards", "points": ["the reactants' complex", "saddle 1", "intermediate 1", {"point": "saddle 4", "what": "Between the two ends of its descents, Si2–Si3 breaks, H17 moves from F5 to O6 and H19 moves from O6 to Si3.", "unstable_mode_per_cm": "1014i", "that_mode_mostly_changes": ["O6–H19", "Si3–H19"], "free_energy_at_25_C_kJ_per_mol": {"ωB97M-V": 119.4, "PBE0-D3(BJ)": 123.7, "r²SCAN-D4": 109.8, "LC-ωPBE-D3(BJ)": 135.3, "CCSD(T)": 139.3, "ωB97M-V in C-PCM": 115.8}, "energy_without_thermal_terms_by_ωB97M-V_kJ_per_mol": 60.0, "centre": "Si2", "centre's_charge": 0.87, "centre's_neighbours": [{"atoms": "Si2–Si3", "group": "SiH₃, which leaves", "length_ang": 3.389, "bond_order": 0.1, "charge": -0.06}, {"atoms": "Si2–Si1", "group": "SiH₃", "length_ang": 2.35, "bond_order": 0.98, "charge": 0.36, "angle_from_the_leaving_atom": 82}, {"atoms": "Si2–F4", "group": "F", "length_ang": 1.658, "bond_order": 0.57, "charge": -0.61, "hydrogen_bonds_accepted": 0, "angle_from_the_leaving_atom": 167}, {"atoms": "Si2–H12", "group": "H", "length_ang": 1.473, "bond_order": 0.92, "charge": -0.16, "angle_from_the_leaving_atom": 83}, {"atoms": "Si2–H13", "group": "H", "length_ang": 1.483, "bond_order": 0.91, "charge": -0.16, "angle_from_the_leaving_atom": 63}], "other_changing_bonds": [{"atoms": "Si3–H19", "length_ang": 1.928, "bond_order": 0.45}, {"atoms": "F5–H17", "length_ang": 1.351, "bond_order": 0.25}, {"atoms": "O6–H17", "length_ang": 1.068, "bond_order": 0.59}, {"atoms": "O6–H19", "length_ang": 1.177, "bond_order": 0.46}]}, "the products' complex"], "barrier_at_25_C_kJ_per_mol": {"ωB97M-V": 119.4, "PBE0-D3(BJ)": 123.7, "r²SCAN-D4": 109.8, "LC-ωPBE-D3(BJ)": 135.3, "CCSD(T)": 139.3, "ωB97M-V in C-PCM": 115.8}}, "net_reaction": {"about": "That bond's reaction with the neutral reagent, between separate molecules in the continuum with no explicit water, each at 1 mol/L but for water, which is pure. Against eight measured equilibria, ωB97M-V's net reactions are 28 kJ/mol (109%) too favourable for the four in which HF replaces a borate's OH, and 6 (47%) off on average for the rest. Against the NBS tables (Wagman et al., J. Phys. Chem. Ref. Data 11, Suppl. 2, 1982), ωB97M-V in SMD hydrates a lone HF 14 kJ/mol (43%) too weakly, and a water 4 kJ/mol (16%) too strongly, which by itself makes the side with HF too high.", "smiles": "F + [SiH3][SiH2][SiH3] >> F[SiH2][SiH3] + [SiH4]", "free_energy_at_25_C_kJ_per_mol": {"ωB97M-V": -104.9, "PBE0-D3(BJ)": -81.4, "r²SCAN-D4": -97.3, "LC-ωPBE-D3(BJ)": -89.7, "CCSD(T)": -98.3, "ωB97M-V in C-PCM": -106.2}, "energy_without_thermal_terms_by_ωB97M-V_kJ_per_mol": -98.1}, "other_saddles_or_held_points": {"about": "These are the structures' own B3LYP-D4 energies, with no thermal terms, above the reactants' complex. None is on the paths above.", "list": [{"between": ["the reactants' complex", "intermediate 2"], "is_a_saddle": false, "energy_kJ_per_mol": 110.6, "changing_bonds_ang": ["Si–Si 3.82"]}]}, "starts_in_the_search": 8465, "doubts": ["Some of these results are doubtful; see the notes after them."], "series": ["Si–SiH₃, with H or SiH₃ on the centre, in which what changes is the number of SiH₃ groups on the centre", "Si(SiH₃)–SiH₃, with H or OH on the centre, in which what changes is the number of OH groups on the centre", "Si(SiH₃)–SiH₃, with H or F on the centre, in which what changes is the number of F groups on the centre", "MH₂ with two M′H₃ groups, one of which leaves, in which what changes is the elements M and M′", "SiH₂(SiH₃)–SiH₃ with each etchant"], "structures_ang": {"the separate cluster": ["Si 0.111 -1.782 0.814", "Si -0.860 0.305 0.353", "Si 0.521 1.559 -1.073", "H 0.327 -2.533 -0.451", "H 1.427 -1.596 1.481", "H -0.759 -2.597 1.703", "H -2.189 0.105 -0.289", "H -1.071 1.049 1.626", "H -0.070 2.893 -1.359", "H 0.709 0.839 -2.360", "H 1.854 1.757 -0.445"], "the reactants' complex": ["Si 1.792 0.870 2.012", "Si 0.167 1.729 0.553", "Si 1.136 2.207 -1.530", "F -3.367 -0.611 -0.964", "F -2.930 -1.440 1.120", "O -0.412 -2.147 1.469", "O 0.825 -1.835 -0.952", "O -1.150 -0.669 -2.566", "H 1.203 0.466 3.316", "H 2.826 1.909 2.269", "H 2.463 -0.310 1.406", "H -0.383 2.988 1.130", "H -0.953 0.767 0.400", "H 1.818 1.007 -2.079", "H 0.123 2.673 -2.513", "H 2.153 3.282 -1.363", "H -3.157 -1.012 0.055", "H -1.365 -1.898 1.355", "H -0.424 -3.079 1.733", "H 1.601 -1.272 -0.809", "H 0.414 -1.942 -0.057", "H -0.442 -1.047 -1.998", "H -1.941 -0.636 -1.987"], "saddle 1": ["Si 0.355 -0.977 -3.598", "Si -0.122 -1.600 -1.314", "Si -1.417 0.287 -0.820", "F 2.377 0.372 1.484", "F -0.480 -2.244 0.687", "O -0.899 1.257 3.076", "O 0.631 -0.881 2.435", "O 0.966 2.652 1.597", "H -0.854 -0.924 -4.482", "H 1.292 -1.921 -4.291", "H 0.996 0.369 -3.748", "H 1.288 -1.646 -0.849", "H -0.807 -2.883 -1.618", "H -2.423 0.494 -1.902", "H -0.542 1.495 -0.824", "H -2.155 0.277 0.471", "H 1.550 1.864 1.483", "H 0.163 -1.448 1.717", "H -1.736 1.220 2.587", "H -0.319 1.857 2.543", "H 1.538 -0.269 1.935", "H 0.613 2.828 0.711", "H -0.018 -0.181 2.720"], "intermediate 1": ["Si -0.249 -0.825 -3.579", "Si 1.147 -0.778 -1.558", "Si 0.389 1.361 -0.972", "F 0.935 1.126 3.338", "F 2.276 -0.844 0.002", "O -1.616 -1.023 1.562", "O 1.005 -0.980 2.245", "O -1.641 1.571 2.496", "H -1.732 -0.752 -3.343", "H -0.084 -2.089 -4.378", "H 0.003 0.261 -4.587", "H 2.406 -0.930 -2.343", "H 0.471 -1.986 -1.002", "H 0.909 1.945 0.297", "H -1.099 1.360 -0.874", "H 0.734 2.319 -2.063", "H -0.734 1.529 2.871", "H 1.534 -0.928 1.396", "H -1.748 -0.081 1.834", "H -1.752 -1.034 0.602", "H 1.005 0.181 2.842", "H -2.223 1.706 3.259", "H 0.061 -1.107 1.955"], "held point 1": ["Si -1.539 -0.924 1.897", "Si -1.343 1.215 0.939", "Si 2.288 -0.610 2.062", "F -2.729 1.546 0.120", "F 1.999 0.896 -2.343", "O -0.556 1.463 -3.142", "O 1.340 -1.006 -1.089", "O -1.304 -0.800 -1.751", "H -2.987 -1.141 2.178", "H -0.813 -0.967 3.190", "H -1.065 -2.014 1.015", "H -1.260 2.255 1.996", "H -0.238 1.405 -0.022", "H 2.175 -1.745 3.077", "H 1.849 0.516 2.995", "H 3.793 -0.380 2.195", "H 1.728 0.037 -1.756", "H 0.390 1.386 -2.889", "H -0.872 2.259 -2.688", "H 1.535 -0.876 -0.097", "H 0.354 -1.031 -1.207", "H -1.149 0.002 -2.308", "H -1.594 -1.487 -2.370"], "intermediate 2": ["Si -2.632 -0.542 0.032", "Si -1.354 1.315 0.677", "Si -0.033 0.406 -2.984", "F -2.166 2.636 0.074", "F 3.426 -0.458 -0.009", "O 2.377 0.438 2.346", "O 1.380 -1.449 -0.687", "O 0.034 -0.707 1.594", "H -1.842 -1.547 -0.717", "H -3.786 -0.118 -0.805", "H -3.178 -1.198 1.253", "H -1.364 1.582 2.134", "H -0.008 1.456 0.090", "H -0.386 0.090 -4.438", "H -1.438 0.808 -2.536", "H 0.487 1.823 -3.229", "H 2.508 -0.907 -0.347", "H 2.840 0.035 3.096", "H 2.877 0.149 1.550", "H 0.787 -1.302 0.092", "H 0.966 -0.904 -1.453", "H -0.343 -1.293 2.268", "H 0.849 -0.312 2.000"], "saddle 2": ["Si 1.157 0.317 -2.136", "Si -1.139 -0.130 -2.195", "Si 0.559 -2.207 1.133", "F -1.251 -1.601 -2.984", "F -0.996 1.993 -1.071", "O 1.661 1.185 2.030", "O -0.821 1.831 1.264", "O -2.035 -0.366 2.081", "H 1.945 -0.797 -2.733", "H 1.440 1.537 -2.943", "H 1.648 0.549 -0.758", "H -1.827 -0.427 -0.925", "H -1.926 0.738 -3.099", "H 0.760 -2.326 -0.377", "H 1.882 -1.470 1.401", "H 1.086 -3.593 1.502", "H -0.901 1.908 0.083", "H 2.337 1.598 1.470", "H -2.781 -0.597 1.504", "H 0.126 1.635 1.521", "H 1.728 0.228 1.830", "H -1.309 -1.025 1.833", "H -1.344 1.024 1.569"], "intermediate 3": ["Si 0.784 0.167 -2.159", "Si -1.531 0.562 -2.265", "Si 1.129 -2.299 1.431", "F -1.882 -0.748 -3.356", "F -1.172 2.029 -1.079", "O 1.602 1.322 1.983", "O -0.900 1.581 1.357", "O -1.776 -0.775 1.667", "H 1.519 1.266 -2.853", "H 1.277 0.144 -0.756", "H 1.211 -1.109 -2.802", "H -2.433 0.037 -1.207", "H -2.068 1.588 -3.193", "H 1.658 -2.858 0.116", "H 2.268 -1.288 1.642", "H 1.707 -3.376 2.346", "H -0.994 1.791 0.360", "H 2.195 1.789 1.373", "H -2.285 -0.997 0.869", "H 0.095 1.518 1.575", "H 1.811 0.372 1.857", "H -0.926 -1.336 1.597", "H -1.289 0.622 1.496"], "saddle 3": ["Si 0.882 -0.579 -1.885", "Si -1.256 -0.145 -2.773", "Si 2.061 -0.454 2.332", "F -1.338 1.478 -1.886", "F -1.205 -1.681 -3.638", "O 0.509 2.220 1.690", "O -1.526 1.377 0.688", "O -1.383 -1.234 1.230", "H 1.389 0.443 -0.929", "H 0.908 -1.892 -1.179", "H 1.887 -0.683 -2.985", "H -1.411 0.614 -4.043", "H -2.480 -0.554 -2.032", "H 1.221 -1.693 2.015", "H 3.287 -0.837 1.521", "H 2.546 -0.892 3.705", "H -1.462 1.462 -0.305", "H 0.296 2.667 2.528", "H -1.531 -1.786 0.445", "H -0.509 1.825 1.194", "H 1.080 1.342 1.957", "H -0.448 -1.392 1.473", "H -1.518 0.394 0.876"], "the products' complex": ["Si 0.511 0.483 -1.649", "Si -1.579 -0.575 -1.385", "Si -1.288 3.136 0.737", "F -2.313 0.517 -2.548", "F -0.825 -1.766 -0.160", "O 1.554 -3.103 -0.540", "O 0.160 -0.930 2.200", "O 2.739 -1.734 1.646", "H 0.358 1.958 -1.812", "H 1.182 -0.002 -2.892", "H 1.470 0.266 -0.532", "H -1.922 -1.764 -2.210", "H -2.515 -0.161 -0.308", "H -0.285 4.158 0.350", "H -2.036 3.608 1.929", "H -2.232 2.913 -0.383", "H 0.050 0.033 2.223", "H 0.672 -2.683 -0.472", "H 3.233 -0.971 1.311", "H -0.256 -1.207 1.351", "H 2.063 -2.673 0.181", "H 1.853 -1.371 1.897", "H -0.595 1.866 1.066"], "saddle 4": ["Si 1.001 1.949 1.489", "Si 1.335 1.093 -0.673", "Si -1.967 1.808 -0.928", "F 2.984 1.010 -0.825", "F 0.523 -1.098 1.871", "O -1.480 -0.867 0.540", "O 1.533 -2.894 0.309", "O -0.755 -2.804 -1.200", "H 1.140 3.431 1.386", "H 2.092 1.473 2.381", "H -0.314 1.663 2.100", "H 0.880 -0.276 -0.973", "H 0.929 2.029 -1.749", "H -3.439 2.027 -0.644", "H -1.954 1.901 -2.436", "H -1.414 3.162 -0.548", "H -0.608 -0.927 1.153", "H -1.340 -1.571 -0.154", "H -1.520 0.159 -0.034", "H 1.218 -2.180 0.937", "H 2.280 -2.504 -0.168", "H 0.106 -2.939 -0.725", "H -1.231 -3.644 -1.111"]}, "notes_on_the_results": {"doubts": ["The highest point of the climb is held point 1, and no saddle, so the barrier is only a rough one."]}, "run_times": ["search by a learned potential (OrbMol-v2) plus a model of solvation, 3 runs (11 to 23 atoms): 46 to 1,444 s each on 16 vCPUs (AMD EPYC).", "convergence of saddles, with the descents to their ends, by B3LYP-D4 in C-PCM water, in PySCF, 6 runs (23 atoms): 239 to 547 s each on 8 vCPUs (AMD EPYC, Intel Xeon).", "relaxation of the lowest candidates by B3LYP-D4 in C-PCM water, in PySCF, 5 runs (23 atoms): 270 to 457 s each on 8 vCPUs (AMD EPYC, Intel Xeon).", "vibrations by B3LYP-D4 in C-PCM water, in PySCF, 10 runs (23 atoms): 341 to 692 s each on 16 vCPUs (AMD EPYC, Intel Xeon).", "relaxation of the lowest candidates by B3LYP-D4 in C-PCM water, in PySCF, 5 runs (2 to 12 atoms): 12 to 105 s each on 4 vCPUs (AMD EPYC).", "vibrations by B3LYP-D4 in C-PCM water, in PySCF, 5 runs (2 to 12 atoms): 7 to 189 s each on 4 vCPUs (AMD EPYC).", "search by a learned potential (OrbMol-v2) plus a model of solvation, 3 runs (2 to 8 atoms): 11 to 25 s each on 4 vCPUs (AMD EPYC).", "def2-TZVPD single points in PySCF, in four functionals in SMD water, and in ωB97M-V also in C-PCM and a vacuum, 15 runs (2 to 23 atoms): 11 to 464 s each on 4 vCPUs (AMD EPYC, Intel Xeon)."]}